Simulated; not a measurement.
{"property": "adsorption energy", "adsorbate": "ZrCl4", "adsorbate_name": "zirconium tetrachloride", "adsorbate_formula": "Cl4Zr", "surface": "bare Ag(111)", "series": ["Adsorption of the compounds MCl4 on bare Ag(111), changing the central atom M", "Adsorption of ZrCl4 on the close-packed faces of bare metals, changing the metal"], "definition": "The energy of the slab with one adsorbate, less those of the relaxed clean slab and the free adsorbate, so that a negative one means binding. It has no zero-point, thermal or spin–orbit term.", "method": "Plane-wave PAW DFT, with a dipole correction and Gaussian smearing of 0.2 eV, extrapolated to none. r²SCAN+rVV10 relaxed the slabs at a cutoff of 570 eV with a shifted 2×2 mesh, and their energies are single points with a shifted 4×4 mesh. rev-vdW-DF2 and vdW-DF2 each relaxed the lowest structure and its references again, with no search of its own (so a looser form may be lower in it) and with the slab scaled to its own lattice, at 510 eV (570 for vdW-DF2). The free adsorbate is in a box, at Γ with 0.01 eV of smearing. The DFT code's cutoffs are the middle of a smooth edge, and its single points have its search for lower electronic states. The slab's runs have no spin.", "slab": "The slab was cut from the bulk crystal, with 4 atomic layers. The lowest 2 are held at the bulk's places. Its cell has 64 Ag, and one adsorbate on one side, which is 0.87 per nm².", "search": "The learned potential PET-MAD with D3 and another learned potential proposed poses from 208 starts and 48 further moves. DFT took a few steps in 10 trials, and went on to relax 4. The search was for the whole molecule, and didn't look for its reactions, whose products may lie much lower. Starts were put in contact, so a barrier may lie between the gas and a structure here.", "known_errors": "Against 16 measured energies of NH₃ and small organic molecules on Cu, Ag, Au and Pt, r²SCAN+rVV10 failed our check. It missed them by 0.22 eV on average (31% of their mean), always binding too strongly, and changes between like cases by 0.22 eV (42%). The other methods' errors in the energies were 11% in rev-vdW-DF2, 34% in vdW-DF2 and 55% in RPBE (4 cases). None of those adsorbates had Cl or Zr. Against the RPA on its own structures, on Cu, Ru, Mo and TiN, r²SCAN+rVV10 bound molecules more strongly by 0.42 eV on average (44%, in 38 cases), and atoms and radicals by 0.45 eV (12%, in 17). rev-vdW-DF2 did so by 21% and 13%. In 70 random cases, two searches that were at least as thorough as this one differed by over 0.05 eV in five (by up to 1.2 eV, or about 50%), and in a sixth only one of them found a minimum with the molecule whole. So a lower structure is missed in a few per cent or more. In 25 cases, 1.3 to 2 times the area moved the energy by 0.02 eV on average (1%), and 0.19 at most. On ten metallic faces two more held layers moved CO's and O's energies by 0.06 eV on average (2%), and by 0.13 at most.", "adsorption_energy_eV": {"r²SCAN+rVV10": -0.84, "rev-vdW-DF2": -0.45, "vdW-DF2": -0.39}, "agreement": "The 3 functionals agree on the sign. They span 0.45 eV, or 54% of r²SCAN+rVV10's value.", "log10_of_the_desorption_rate_per_s": {"about": "Only an estimate, which takes the binding energy for the barrier. Its prefactor of 1e16 per second is assumed, and could be off by two or three powers of ten. Each 0.1 eV of error in the energy is about another, and r²SCAN+rVV10 mostly binds too strongly, so the true rate is probably higher, and may lie outside the range. A reaction may come first.", "150 °C": {"r²SCAN+rVV10": 6, "range_over_the_functionals": [6, 11]}, "300 °C": {"r²SCAN+rVV10": 9, "range_over_the_functionals": [9, 13]}}, "in_r²SCAN+rVV10": {"geometry": {"about": "A bond here is a distance within 0.4 Å of the sum of two covalent radii, or 0.3 Å with H.", "binding": "Its Zr is bonded to 2 Ag of the surface; 2 of its Cl are each bonded to 1 Ag of the surface.", "bonds_to_the_surface": {"adsorbate Zr (which had bonds to 4 Cl) to surface Ag": {"ang": [2.78, 3.53], "bond_index_ICOBI": [0.44, null]}, "adsorbate Cl (which had bonds to 1 Zr) to surface Ag": {"ang": [2.73, 2.74], "bond_index_ICOBI": [0.09, 0.08]}}, "height_of_its_lowest_Cl_over_the_outermost_Ag_ang": 2.54, "its_most_changed_bonds_free_and_adsorbed_ang": {"Zr–Cl": [[2.323, 2.485], [2.323, 2.481], [2.323, 2.388], [2.324, 2.346]]}, "largest_move_in_the_slab_but_for_H_ang": {"Ag": 0.15}, "shortest_distance_to_its_periodic_images_ang": 7.39}, "parts_of_the_energy_eV": {"straining_the_slab": 0.05, "straining_the_adsorbate": 1.77, "joining_the_two_in_those_shapes": -2.66}, "rVV10's_term_within_the_whole_eV": -0.63, "bader_charges_e": {"net_on_the_adsorbate's_atoms": -0.29, "at_its_closest_bonds_before_and_after": {"adsorbate Cl (which had bonds to 1 Zr)": [-0.59, -0.64], "adsorbate Zr (which had bonds to 4 Cl)": [2.35, 2.21], "surface Ag": [-0.02, -0.33]}}, "dipole_of_the_free_adsorbate_debye": 0.01, "work_function_clean_and_covered_eV": [4.51, 5.1], "d_band_centre_of_the_clean_site_from_the_fermi_level_eV": {"Ag": -4.39}, "vibrations": {"about": "Harmonic and unscaled. The slab is fixed but for atoms bonded to the adsorbate (unless 6.5 or more times as heavy as their partner), so some modes are partly the slab's. The zero-point change is with all of it fixed. The adsorbed list has only modes with over 12% of their kinetic energy on the adsorbate. Modes against the surface are rough, and those under 100 cm⁻¹ aren't listed.", "free_per_cm": [425, 423, 422, 373, 105, 104, 104], "adsorbed_per_cm": [386, 339, 282, 260, 170, 160, 153, 134, 108, 107, 101, 100], "change_of_zero_point_energy_on_adsorption_eV": 0.0}, "other_relaxed_structures": [{"binding": "Its Zr is bonded to 3 Ag of the surface; 2 of its Cl are each bonded to 1 Ag of the surface.", "closest_bonds": ["adsorbate Zr (which had bonds to 4 Cl) to surface Ag, 3.04 Å", "adsorbate Zr (which had bonds to 4 Cl) to surface Ag, 3.26 Å"], "energy_from_the_same_zero_eV": -0.8}, {"binding": "Its Zr is bonded to 3 Ag of the surface, in a hollow with no atom of the next layer beneath it.", "closest_bonds": ["adsorbate Zr (which had bonds to 4 Cl) to surface Ag, 3.40 Å", "adsorbate Zr (which had bonds to 4 Cl) to surface Ag, 3.40 Å"], "energy_from_the_same_zero_eV": -0.75}], "structure": {"about": "In Å, from the slab's nearest atom, with z along the outward normal.", "cell_ang": [[11.53, 0.0, 0.0], [-5.765, 9.985, 0.0], [0.0, 0.0, 28.0]], "adsorbate": ["Zr -1.69 -2.14 2.59", "Cl 0.46 -0.91 2.53", "Cl -2.87 -0.11 3.01", "Cl -3.83 -3.41 2.53", "Cl -0.75 -3.75 4.02"], "nearest_atoms_of_the_slab": ["Ag 0.00 0.00 0.00", "Ag -4.34 -2.50 0.00", "Ag -1.43 -2.55 -0.15", "Ag -2.89 -0.02 0.04", "Ag -2.88 -5.03 0.01", "Ag 1.45 -2.53 0.01", "Ag -5.79 -5.02 -0.02", "Ag 2.89 0.00 -0.03", "Ag -5.78 0.00 -0.01", "Ag -0.01 -5.01 0.02"]}}, "as_the_other_functionals_relaxed_it": {"rev-vdW-DF2": {"lattice_longer_by_percent": 0.8, "bond_from_its_Zr_to_Ag_ang": 2.87}, "vdW-DF2": {"lattice_longer_by_percent": 6.2, "binding": "No atom of it is within bonding distance of the surface, and it has no ordinary hydrogen bond.", "distance_from_its_Cl_to_Ag_ang": 3.55}}, "orbital_levels_from_the_vacuum_eV": {"about": "An empty level within 1.2 eV of the vacuum is left out.", "r²SCAN+rVV10": {"free_adsorbate": {"highest_filled": -8.67, "lowest_empty": -3.37}}}, "runs_below": "They are those on the slab with its adsorbate, and any that ran out of memory. The references' had like inputs, and are left out with their warnings. The first steps were stopped after six on purpose, which the DFT code can call a failure.", "run_times": ["relaxations with a learned potential, and not DFT (69 atoms): 6 s on one shared H100.", "search for poses with the learned potential PET-MAD-S 1.6.0 and D3 (69 atoms): 570 s on 16 vCPUs (Intel Xeon).", "r²SCAN+rVV10 first steps from several poses in the DFT code, 3 runs (69 atoms): 718 to 1,697 s each on 8 vCPUs (AMD EPYC, Intel Xeon).", "r²SCAN+rVV10 relaxation, 4 runs (69 atoms): 161 to 288 s each on 8 vCPUs (AMD EPYC, Intel Xeon).", "r²SCAN+rVV10 forces at displaced structures, for vibrations, in the DFT code (69 atoms): 11,118 s on 8 vCPUs (Intel Xeon).", "r²SCAN+rVV10 single point, 3 runs (69 atoms): 276 to 730 s each on 16 vCPUs (AMD EPYC).", "rev-vdW-DF2 relaxation (69 atoms): 382 s on 8 vCPUs (AMD EPYC).", "rev-vdW-DF2 single point (69 atoms): 98 s on 16 vCPUs (AMD EPYC).", "vdW-DF2 relaxation (69 atoms): 972 s on 8 vCPUs (AMD EPYC).", "vdW-DF2 single point (69 atoms): 88 s on 16 vCPUs (AMD EPYC)."]}